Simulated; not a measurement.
{"formula": "Cd2SnSiAs4", "space_group": "I-4", "property": "point defect", "of": {"defect": "Si vacancy"}, "method": {"name": "r²SCAN+rVV10 supercell at one k-point, searched from several starting structures in PBEsol, corrected for its size, and set against HSE06's band edges", "program": "VASP 6.6.1, with our DFT code for the band edges and the permittivity, and pydefect 0.10.1 for the correction", "known_error": "This sort of defect wasn't checked systematically, but donors' levels deeper than 0.1 eV were 0.4 eV from measured ones on average, and anion vacancies' 0.6 eV; formation energies were 0.5 eV off for Schottky and Frenkel pairs, nearly all in halides, and a like calculation of neutral oxygen vacancies was 0.8 eV off."}, "notes": ["Charges from +2 to −4 were calculated, in a supercell of 48 atoms whose images lie 11.1 Å apart. There, at one mean-value k-point, away from Γ, VASP relaxed 43 defect structures with PBEsol, and then, with r²SCAN+rVV10, the best at each charge that the defect held. A relaxation stops, often at its first step in the second functional, once it is predicted to gain under 4 meV more in the first or 8 meV in the second, and that gain is counted. One that runs out of steps may have up to 50 meV left. The size correction (after Kumagai and Oba) uses a static permittivity of 15.1 to 15.3 by axis."], "caution": "Some of these results are doubtful; see the notes after them.", "structure": {"cell": {"a": 6, "c": 11.447}, "sites": [["Cd", "2a", 0, 0, 0], ["Cd", "2c", 0, 0.5, 0.25], ["Sn", "2b", 0, 0, 0.5], ["Si", "2d", 0, 0.5, 0.75], ["As", "8g", 0.2279, 0.2697, 0.6333]], "relaxed_in": "r²SCAN+rVV10", "starting_structure": "a calculated one, made by putting other elements into a structure from the Materials Project or the Crystallography Open Database and relaxing it with the learned potential PET-OMat"}, "values": {"host_band_gap_eV": 0.91, "stable_charges": [2, 0], "transition_levels": [{"charges": "+2/0", "above_valence_band_eV": 0.04, "below_conduction_band_eV": 0.87}], "formation_energy_with_fermi_level_at_valence_band_top_eV": {"+2": 1.26, "+1": 1.44, "0": 1.34, "-1": 2.47, "-2": 3.53, "-3": 4.81}, "formation_energy_with_fermi_level_in_mid_gap_eV": 1.34, "growth_for_these_energies": {"favours_the_defect": "most", "chemical_potentials_from_elements_at_0_K_eV": {"Si": -0.36}, "in_equilibrium_with": ["solid CdSiAs₂ from the Materials Project", "solid CdAs₂ from the Materials Project"]}, "opposite_growth": {"chemical_potentials_from_elements_at_0_K_eV": {"Si": -0.03}, "in_equilibrium_with": ["elemental Sn", "solid CdSiAs₂ from the Materials Project", "solid CdSnAs₂ from the Materials Project"], "adds_to_formation_energy_eV": 0.33}, "capture_of_a_carrier": {"charge_before": 2, "captures": "electron", "zero_phonon_line_eV": 0.74, "relaxation_energy_eV": 0.46, "mean_phonon_energy_meV": 14, "huang_rhys_factor": 33.4, "classical_barrier_to_nonradiative_capture_eV": 0.04, "emission_peak_if_radiative_eV": null, "emission_width_at_300_K_eV": null}}, "ground_state": {"method": "r²SCAN+rVV10", "program": "our DFT code", "energy_above_hull_meV_per_atom": 2, "magnetic_order": "none"}, "notes_on_the_results": {"notes": ["Aligned by the mean electrostatic potential, HSE06's valence-band top lies 0.16 eV below r²SCAN+rVV10's, and its conduction-band bottom 0.18 eV above r²SCAN+rVV10's, whose gap is 0.57 eV with the supercell's settings. These values leave out spin–orbit coupling, which narrows the ground state's gap by 0.07 eV. Unless it is said below, a deep level stays put while those edges move, so its depth changes by that edge's shift.", "The level (+2/0) takes more than one electron at once (negative U), and there the charge +1 lies 0.14 eV higher. No negative state was found to be stable in the gap (though the crossing (0/−1) lies only 0.21 eV inside the conduction band).", "At a charge of 0, one As atom nearby moves 2.1 Å, into the empty site, and then has 3 As at 2.46 Å. At a charge of +2, one As atom nearby moves 2.0 Å, into the empty site, and then has 3 As at 2.46 Å.", "At a charge of −2 it or the atoms near it can rearrange, but the best such structure that was found misses being stable by 0.36 eV where it comes nearest: one As atom nearby moves 1.4 Å towards the site, and then has 3 As at 2.51 to 2.97 Å and 1 Cd at 2.72 Å.", "These energies put the crystal 2 meV per atom above its competing phases of other formulas, which is within the functional's error, so it is taken as level with them, which narrows the chemical potentials' range or fixes them.", "At a charge of +2 the defect can capture an electron from the conduction-band bottom, which frees 0.74 eV. The atoms then move, by 9.3 amu^½ Å in mass-weighted distance, and give 0.46 eV to phonons, so the emission peaks at 0.28 eV. By the forces that set off that motion, the phonons' mean energy is 14 meV, and so the Huang–Rhys factor is 33. That makes the band 0.19 eV wide at half its height in the cold, and 0.37 eV at 300 K. The two states' parabolas cross 0.04 eV up, which is the classical barrier to capture without light. Any error in HSE06's gap passes into these energies. This capture is at the level (+2/+1), 0.18 eV above the valence-band top and 0.74 eV below the conduction-band bottom. That isn't among the levels above, since the state at a charge of +1 misses being stable by 0.14 eV where it comes nearest. In that state, with one unpaired electron and 30% of the atoms' spin on one Sn and one As, one As atom nearby moves 2.1 Å, into the empty site, and then has 3 As at 2.46 Å. Stiff modes rule the phonons' mean energy, so the Huang–Rhys factor is a lower bound. By these energies so much of what the capture frees goes to phonons that it would hardly give light, so its peak and width are only for information. In our tests in GaN, this method's emission peaks were 0.15 to 0.9 eV too low.", "At a charge of −2 or above, the vacancy's holes can bond the anions around it in many ways. So further starting structures brought those anions together, or moved one towards the empty site. The most promising new structures, if any, were also relaxed in r²SCAN+rVV10, and count where it finds them clearly lower. A still lower one isn't ruled out. That near the valence-band top, and at so high a charge, (+2/0) may not lie in the gap at all, given the error of the correction for the cell's size.", "With the Fermi level at the valence-band top, the formation energy is 6.02 eV at a charge of −4. By these runs that charge is never stable, and in a larger cell the defect may not keep it.", "The level (+2/0) lies inside r²SCAN's own valence band, and would leave the gap if it moved with that edge to HSE06's. At a charge of 0 and +2 it has in effect become As on Si's site beside a vacancy of As. No barrier to that change was calculated, so a plain vacancy may persist, with other levels. Only the nearest neighbours are listed, so longer bonds may be left out.", "The remaining notes are on the crystal's structure and ground state.", "At its size, the gap in r²SCAN+rVV10 is typically 20 to 40% too narrow, by our tests, and can be under half the real one."]}, "run_times": {"this_property": ["Our DFT code, r²SCAN single point, 2 runs (8 atoms): 10 s (4×4×4 k-mesh) and 17 s (200 k-points) on 4 vCPUs (AMD EPYC).", "Our DFT code, r²SCAN single point with band energies, 3 runs (8 atoms, 5×5×5 k-mesh): from 9 s (bands at 4 k-points) to 34 s (bands at 97 k-points) on 4 vCPUs (AMD EPYC), summing to 54 s.", "Our DFT code, HSE06 single point with band energies (8 atoms, 75 k-points, bands at 3 k-points): 76 s on 16 vCPUs (AMD EPYC).", "Our DFT code, r²SCAN DFPT Γ-point phonons, permittivity and Born charges with their ground state (8 atoms, 200 k-points, further k-points of its own for the field's response): 2.5 min on 16 vCPUs (AMD EPYC).", "pydefect, finite-size charge corrections, 42 runs: 2 to 5 s each on 4 vCPUs, summing to 1.8 min.", "Its runs, timed or not, include those on the perfect crystal, and any on an element, but not those behind its hull of competing phases."]}}